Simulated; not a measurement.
{"formula": "CuV2Te4", "space_group": "Pm", "property": "electric field gradients and quadrupole couplings", "method": {"name": "r²SCAN", "program": "dft", "known_error": "In our tests on 74 crystals, none a known magnet or with a U, 83 quadrupole couplings lay typically 10% from the measured ones, but small ones can be far off, and in four salts with nearly degenerate d orbitals Fe's Mössbauer splittings were mostly 1.6 to 3 times too large."}, "notes": ["The gradients are for atoms at rest. Vzz is the tensor's principal value of largest size. A coupling is the size of eQVzz/h, for the isotope's tabulated quadrupole moment Q (Stone, IAEA, INDC(NDS)-0833, 2021). A site's number counts its element's sites in the structure's order.", "Spin–orbit coupling is left out, which can move the gradients at and beside Te. In our tests it moved some heavy elements' by next to nothing, and Bi's in Bi₂Se₃ by over half.", "The gradients are those of the magnetic state, whose order, uneven filling of the orbitals or slight distortion can give a site a gradient or an asymmetry that the structure's symmetry forbids. Where it makes a site's atoms differ, the largest is given. An NQR line leaves out the hyperfine field of that order, which would split it.", "The remaining notes are on the crystal's structure and ground state.", "r²SCAN can give a metal moments that are too large, or that the real one lacks, and can choose the wrong order."], "caution": "Some of these results are doubtful; see the notes after them.", "values": {"sites": {"Cu": {"Vzz_1e21_V_per_m2": -1.46, "asymmetry": 0.47, "Vzz_axis": "towards a neighbouring V", "isotope": "63Cu", "quadrupole_coupling_size_MHz": 7.77, "highest_NQR_line_MHz": 4.03}, "V1": {"Vzz_1e21_V_per_m2": -1.89, "asymmetry": 0.22, "isotope": "51V", "quadrupole_coupling_size_MHz": 2.37, "highest_NQR_line_MHz": 0.506}, "V2": {"Vzz_1e21_V_per_m2": -2.07, "asymmetry": 0.97, "isotope": "51V", "quadrupole_coupling_size_MHz": 2.6, "highest_NQR_line_MHz": 0.5}, "Te1": {"Vzz_1e21_V_per_m2": 11.9, "asymmetry": 0.73}, "Te2": {"Vzz_1e21_V_per_m2": 5.44, "asymmetry": 0.32}, "Te3": {"Vzz_1e21_V_per_m2": -10.5, "asymmetry": 0.36}, "Te4": {"Vzz_1e21_V_per_m2": 12.3, "asymmetry": 0.87}}}, "structure": {"cell": {"a": 6.681, "b": 3.946, "c": 6.986, "beta": 107.71}, "sites": [["Cu", "1a", 0, 0, 0], ["V", "1a", 0.1874, 0, 0.4144], ["V", "1b", 0.6033, 0.5, 0.4051], ["Te", "1a", 0.4046, 0, 0.1471], ["Te", "1a", 0.8798, 0, 0.6191], ["Te", "1b", 0.3907, 0.5, 0.6663], ["Te", "1b", 0.8986, 0.5, 0.1874]], "relaxed_in": "r²SCAN", "starting_structure": "a calculated one, made by putting other elements into a structure from the Materials Project or the Crystallography Open Database and relaxing it with the learned potential PET-OMat"}, "ground_state": {"method": "r²SCAN", "program": "dft", "energy_above_hull_meV_per_atom": 40, "magnetic_order": "ferromagnetic"}, "notes_on_the_results": {"notes": ["By Löwdin's projections, Cu's d orbitals hold 9.76 electrons, and dxy + dx²−y² − (dxz + dyz)/2 − dz² is +0.05, with z along the axis of Vzz. These counts move charge from anions to cations, so they compare only between sites with like neighbours, and to about 0.03 electron. A positive imbalance makes Vzz more positive, but uneven p orbitals, which aren't counted, often outweigh it.", "At V1, V2, Te1, Te2, Te3 and Te4, a coarser mesh of k-points may change the gradient by up to a quarter, or by 0.04 × 10²¹ V/m² where it is small.", "Where the asymmetry is near 1, Vzz's sign and axis say little."]}, "run_times": {"this_property": ["r²SCAN single point with electric field gradients, 2 runs (7 atoms, spin-polarised): 1.9 min (1,024 k-points) and 3.7 min (2,340 k-points) on 16 vCPUs (AMD EPYC).", "r²SCAN single point (7 atoms, 504 k-points, spin-polarised): 85 s on 16 vCPUs (AMD EPYC).", "Together these used 1.9 vCPU-hours."]}}